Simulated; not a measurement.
{"formula": "Sc2AgIn", "space_group": "P4/mmm", "property": "optical response and colour of a metal", "method": {"name": "r²SCAN", "program": "dft", "known_error": "In our tests on 21 metals, its reflectance near 633 nm missed the measured one by 4 percentage points in the median, but by 19 to 28 in copper, TiN and AuAl₂, and in an earlier test by 38 in VN."}, "notes": ["The spectrum is that of independent particles, without local fields or spin–orbit coupling. The free electrons' damping isn't calculated, but taken as 0.1 eV. The transitions between bands are smeared by 0.1 eV, and their lifetimes, which would smooth peaks and dips, are left out.", "A reflectance is a flat surface's at normal incidence, and the colour is that of its mirror reflection in daylight. They and ε are means over polarisations. The film is free-standing and has that mean ε, and the sunlight is AM1.5G. The sphere is far smaller than the wavelength, and a value for a range is a mean over photon energy.", "r²SCAN puts the filled d bands of Ag too high, so any transitions from them begin too low, in a true metal by some tenths of an eV.", "The lowest plasmon is taken as the first energy at which ε₁ rises through zero with an ε₂ under 2, or under 5 if that zero is sharp. The strongest peak of energy loss can lie far higher. Over 8 eV ε₁ often grazes zero, so the plasmon can be many eV wide, and another zero could have counted. Its energy hasn't been tested against measurement."], "caution": "The crystal's structure or ground state is in some doubt; see the notes after the results.", "structure": {"cell": {"a": 3.435, "c": 7.187}, "sites": [["Sc", "2g", 0, 0, 0.234], ["Ag", "1c", 0.5, 0.5, 0], ["In", "1d", 0.5, 0.5, 0.5]], "relaxed_in": "r²SCAN", "starting_structure": "a calculated one from the Open Quantum Materials Database"}, "values": {"unscreened_plasma_energy_of_free_electrons_eV": 3.81, "least_unscreened_plasma_energy_over_polarisations_eV": 3.61, "polarisation_of_plasmon_and_onset": "none, as they are those of the mean ε", "lowest_plasmon_eV": 12.01, "interband_onset_eV": null, "reflectance_percent": {"450 nm": 43, "550 nm": 48, "633 nm": 52, "650 nm": 52}, "permittivity_at_633_nm": {"ε1": -1.5, "ε2": 16}, "interband_ε2": {"0.5 eV": 27, "0.75 eV": 23, "1 eV": 20, "1.25 eV": 28, "1.5 eV": 23, "2 eV": 15, "3 eV": 9.4, "5 eV": 9.5}, "plasmonic_quality_−ε1/ε2_at_633_nm": 0.09, "colour_CIELAB": {"L*": 75, "a*": 1, "b*": 6, "C*": 6}, "sunlight_absorbed_by_an_opaque_piece_percent": 47, "daylight_through_a_10_nm_film_percent": 32, "width_of_hyperbolic_range_eV": 0.0, "absorption_of_a_small_sphere_in_water_um2_per_um3": {"400 to 700 nm": 20, "700 to 1350 nm": 6.0}, "mean_interband_ε2_from_800_to_2500_nm": 24}, "ground_state": {"method": "r²SCAN", "program": "dft", "energy_above_hull_meV_per_atom": 12, "magnetic_order": "none"}, "notes_on_the_results": {"notes": ["The free electrons' plasma energy is 3.81 eV (3.9 across c and 3.6 along c). The mean ε₁ first rises through zero at 0.91 eV, but with an ε₂ of 22 that is too damped to count as a plasmon. The lowest zero that is sharp, or has little loss, is the plasmon at 12.01 eV.", "Up to 8 eV, the mean ε₂ of the transitions between bands has a local peak of 29 at 1.3 eV. It is already over 1 at 0.3 eV, the lowest energy that is looked at, so no onset is given. A clear window, in which it stays under 1 just above the plasmon, is looked for only where the plasmon lies under 5 eV.", "At 633 nm, depending on the polarisation, it reflects 51% across c and 54% along c, a contrast of 3 points.", "The absorption of a small sphere of it in water has no strong, clear peak between 0.5 and 5 eV, but rises to 53 μm² per μm³ by 5 eV. The sphere's plasmon needs ε₁ near −3.5 and a small ε₂.", "From 5.10 eV to 5.55 eV, ε₁ is negative for one polarisation and positive for another, and that is the widest of several such stretches. But to count as hyperbolic it has to be larger in size than ε₂ in both, and no such range is 0.05 eV wide. Within that stretch it comes nearest at 5.36 eV, where ε is −2.2 + 7.1i across c and 0.95 + 8.7i along c.", "The remaining notes are on the crystal's structure and ground state.", "Another structure of this formula, one from the Materials Project in space group Fm-3m, lies 11 meV per atom below the crystal."]}, "run_times": {"this_property": ["r²SCAN single point with independent-particle optics (4 atoms, 648 k-points, 324-point k-mesh for the optics, 63 bands, k·p interpolation between the k-points): 25 s on 4 vCPUs (AMD EPYC)."]}}